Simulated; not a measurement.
{"formula": "Ta2Fe21B6", "space_group": "Fm-3m", "property": "magnetic ground state among collinear orders", "method": {"name": "r²SCAN", "program": "dft", "known_error": "On metals of V to Ni other than oxides and halides in our tests, it told rightly whether a magnet has a net moment or is an antiferromagnet in 82 of 96, made strong magnets' net moments 14% too large on average, and gave moments to 13 of 22 that have no magnetic order. Its competing phases and elements may have used any of our builds. Put on one zero, their energies agreed within 0.13 meV per atom in nine of ten, but about one magnetic run in fifty ended in another state."}, "notes": ["The moments are spins alone, and a site's is that within a sphere whose radius is about 0.4 of its atom's shortest bond.", "A label such as Fe1 counts that element's sites, in the structure's order.", "The values with spin–orbit coupling rest on a further run, with no atom moved and the spins started along c. All the others leave it out.", "Moments that are too large can reverse the polarisation's sign, as they do in iron.", "r²SCAN puts the magnetic metals Cr, Fe and Co too low in energy beside many of their compounds, so one that has been made can seem unstable, most of all where that element is among its competing phases.", "In our tests r²SCAN made most magnetic metals' net moments too large, a few by over half. A weak moment can be several times too large, and even a large one may not be real."], "caution": "Some of these results are doubtful; see the notes after them.", "structure": {"cell": {"a": 10.711}, "sites": [["Ta", "8c", 0.25, 0.25, 0.25], ["Fe", "4a", 0, 0, 0], ["Fe", "32f", 0.3846, 0.3846, 0.3846], ["Fe", "48h", 0, 0.172, 0.172], ["B", "24e", 0.2742, 0, 0]], "relaxed_in": "r²SCAN", "starting_structure": "a calculated one from the Alexandria database"}, "values": {"magnetic_order": "ferrimagnetic", "kind_of_order_is_decided_in_this_method": true, "net_moment_μB_per_formula_unit": 47.12, "magnetisation_T": 1.79, "site_moments_μB": {"Ta": -0.61, "Fe1": 3.03, "Fe2": 2.13, "Fe3": 2.6, "B": -0.2}, "spin_polarisation_at_fermi_level_percent": -40, "with_spin_orbit": {"sizes_of_spin_moments_μB": {"Ta": 0.6, "Fe": {"from": 2.11, "to": 3.02}, "B": 0.2}, "net_spin_moment_μB_per_formula_unit": 46.88}, "without_it_on_the_same_k_points": {"sizes_of_spin_moments_μB": {"Ta": 0.61, "Fe": {"from": 2.11, "to": 3.02}, "B": 0.2}, "net_spin_moment_μB_per_formula_unit": 46.95}, "list_of_orders": [{"order": "parallel spins on Fe1, Fe2 and Fe3 with Ta opposed", "energy_meV_per_magnetic_atom": 0}, {"order": "spins opposed in none of the Fe3–Fe3 pairs at 2.36 Å, none of the Fe2–Fe2 pairs at 2.47 Å, all of the Fe1–Fe3 pairs at 2.61 Å and none of the Fe2–Fe3 pairs at 2.66 Å", "energy_meV_per_magnetic_atom": 46}, {"order": "spins opposed in none of the Fe3–Fe3 pairs at 2.36 Å, none of the Fe2–Fe2 pairs at 2.47 Å, 1/3 of the Fe1–Fe3 pairs at 2.61 Å and 1/3 of the Fe2–Fe3 pairs at 2.66 Å", "energy_meV_per_magnetic_atom": 159}, {"order": "spins opposed in all of the Fe3–Fe3 pairs at 2.36 Å, all of the Fe2–Fe2 pairs at 2.47 Å, half of the Fe1–Fe3 pairs at 2.61 Å and half of the Fe2–Fe3 pairs at 2.66 Å", "energy_meV_per_magnetic_atom": 298}]}, "ground_state": {"method": "r²SCAN", "program": "dft", "energy_above_hull_meV_per_atom": 51}, "notes_on_the_results": {"notes": ["By their coarse meshes of k-points, the list's energies can be several meV off.", "The polarisation is averaged over about 0.1 eV, and is negative since it favours the minority spin.", "This is the lowest state found from 17 collinear starts. The list's distances and energies, per Fe, are from rougher runs with fewer k-points, on the structure relaxed from parallel spins. With the two compared states relaxed and with the full k-points, the best other state whose large spins aren't parallel lies 44 meV per Fe higher. The list leaves out further states, from +183 up."]}}